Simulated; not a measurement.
{"formula": "Y2Zn4Ga3Al", "space_group": "P-4m2", "property": "plasma frequency and Fermi velocity", "method": {"name": "r²SCAN", "program": "The DFT code and BoltzTraP2 26.3.1", "known_error": "In our tests on 28 metals, its plasma frequencies missed the measured ones by 13% in the median and were mostly too high, most of all in the magnets Fe and FeSn, at 1.7 and 2.6 times the measured."}, "notes": ["BoltzTraP2 interpolated the bands from 1887 irreducible k-points. The sums over the Fermi surface are at 300 K, without spin–orbit coupling. The plasma frequency is Drude's, unscreened. All electrons are taken to have one mean free path λ, which isn't calculated. Correlations that make electrons heavier are left out."], "values": {"plasma_frequency_eV": 4.7, "rms_fermi_velocity_1e5_m_per_s": 8.05, "resistivity_times_mean_free_path_1e-16_ohm_m2": 19.2, "lowest_plasma_frequency_eV": 3.78, "highest_plasma_frequency_eV": 5.1, "resistivity_times_mean_free_path_along_best_axis_1e-16_ohm_m2": 17.3, "resistivity_times_mean_free_path_along_worst_axis_1e-16_ohm_m2": 24.8}, "structure": {"cell": {"a": 4.074, "c": 10.805}, "sites": [["Y", "2g", 0, 0.5, 0.2466], ["Zn", "1a", 0, 0, 0], ["Zn", "1b", 0.5, 0.5, 0], ["Zn", "2g", 0, 0.5, 0.6414], ["Ga", "1c", 0.5, 0.5, 0.5], ["Ga", "2g", 0, 0.5, 0.8626], ["Al", "1d", 0, 0, 0.5]], "relaxed_in": "r²SCAN", "starting_structure": "a calculated one from the Alexandria database"}, "ground_state": {"method": "r²SCAN", "program": "dft", "energy_above_hull_meV_per_atom": 8, "magnetic_order": "none"}, "notes_on_the_results": {"notes": ["The plasma frequency is 5.10 eV in the ab plane and 3.78 along c, with a root mean square of 4.70. On their own k-mesh, these sums have 0.23 states per eV and atom at the Fermi level.", "The resistivity times λ is 17.3 × 10⁻¹⁶ Ω m² in the ab plane and 24.8 along c, with a harmonic mean of 19.2."]}, "run_times": {"this_property": ["r²SCAN single point with band energies (10 atoms, 256 k-points, bands at 50 k-points): 20 s on 4 vCPUs (AMD EPYC).", "r²SCAN single point with band energies, 8 runs (10 atoms, 256 k-points): from 11 s (bands at 126 k-points) to 61 s (bands at 1,887 k-points) on 16 vCPUs (AMD EPYC), summing to 3.4 min.", "BoltzTraP2, band interpolation and Boltzmann transport, 5 runs (10 atoms, 4 bands): from 9 s (50 irreducible k-points) to 40 s (1,887 irreducible k-points) on 4 vCPUs (AMD EPYC), summing to 86 s.", "Together these used 61 vCPU-minutes."]}}